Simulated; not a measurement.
{"formula": "RhSbF6", "space_group": "Fm-3m", "property": "spin–orbit splittings at the band edges", "method": {"name": "r²SCAN with spin–orbit coupling", "program": "dft", "known_error": "In our tests on 11 semiconductors with no atom heavier than tellurium, r²SCAN's split-off energies were typically 5% under the measured ones (in Carrier and Wei, arXiv:cond-mat/0403409), while its gaps are usually too narrow, and its spin splittings have had only one test against measurement (Sakano et al., arXiv:1205.3005)."}, "notes": ["The bands, and so the gap, were made self-consistent with spin–orbit coupling, with no atom moved.", "The crystal has an inversion, which with time reversal keeps every level twofold, so no band's spins are split.", "The remaining notes are on the crystal's structure and ground state.", "In our tests on compounds of Rh, Ir, Pd, Pt or Au with oxygen or a halogen, the gap in r²SCAN was typically 30 to 50% narrower than HSE06's, which may itself be too wide.", "With spin–orbit coupling a gap in r²SCAN is usually too narrow, so it needn't be nearer the real one than the gap without."], "structure": {"cell": {"a": 8.281}, "sites": [["Rh", "4a", 0, 0, 0], ["Sb", "4b", 0.5, 0.5, 0.5], ["F", "24e", 0.241, 0, 0]], "relaxed_in": "r²SCAN", "starting_structure": "a calculated one from the Alexandria database"}, "values": {"r²SCAN_gap_without_the_coupling_eV": 1.92, "r²SCAN_gap_with_the_coupling_eV": 1.79, "valence_top_at": "X", "conduction_bottom_at": "L", "valence_split_off_energy_eV": 0.23, "valence_spin_splitting_meV": 0, "valence_spin_splitting_coefficient_α_eV_Å": 0, "conduction_spin_splitting_meV": 0, "conduction_spin_splitting_coefficient_α_eV_Å": 0}, "ground_state": {"method": "r²SCAN", "program": "dft", "energy_above_hull_meV_per_atom": 118, "magnetic_order": "none"}, "notes_on_the_results": {"notes": ["Without the coupling, the valence edge at X has three levels within 215 meV. With it, the second pair of levels there lies 188 meV lower than the first, and the third 375 meV lower. That fits one threefold level which the crystal field has split, with a split-off energy of 235 meV, though the levels' orbitals weren't examined. The coupling has the reverse of its sign in p orbitals, so papers often give this energy a minus sign.", "Without the coupling, the conduction edge isn't a threefold level that lies clear of the other bands, so it gets no split-off energy."]}, "run_times": {"this_property": ["r²SCAN+SOC single point with band energies (8 atoms, 4×4×4 k-mesh, with a search for the band edges over many further k-points): 4 s on 16 vCPUs (AMD EPYC)."]}}